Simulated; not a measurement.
{"formula": "RuP3", "space_group": "P-1", "property": "surface energy and band edges", "of": {"face": "(0 0 1)", "termination": "P, with Ru at 0.55 Å beneath it as cut"}, "method": {"name": "r²SCAN on a slab, with HSE06 for the band edges that are marked so", "program": "dft", "known_error": "In our tests on ten faces, ionisation energies were on average 0.4 eV off in HSE06 and 0.8 in r²SCAN, and up to 1.1 and 1.7 too low (MgO), and seven faces' affinities 0.3 and 0.4 eV off on average, and up to 0.9 and 1.2; the surface energy is untested."}, "notes": ["The band edges are the crystal's own, and leave out the face's states in the gap.", "The cut breaks 9.0 P–P (2.19 to 2.23 Å), 6.0 Ru–P (2.39 Å) and 3.0 Ru–Ru (2.89 Å) bonds per nm², for the two new faces together.", "The slab is bare and stoichiometric. A learned potential (PET-OMat) chose its cut and starting positions, from which r²SCAN relaxed it, with its middle held. A reconstruction may have been missed.", "The remaining notes are on the crystal's structure and ground state.", "The gap in r²SCAN is typically 20 to 30% too narrow, by our tests."], "caution": "Some of these results are doubtful; see the notes after them.", "values": {"surface_energy_J_per_m2": 1.85, "ionisation_energy_eV": 5.43, "electron_affinity_eV": 4.25, "ionisation_energy_hse06_eV": 5.88, "electron_affinity_hse06_eV": 3.96, "gap_at_face_eV": 0.16, "filled_surface_states_above_valence_top_eV": 0.35, "empty_surface_states_below_conduction_bottom_eV": 0.66, "tensile_surface_stress_averaged_over_directions_N_per_m": 1.4, "outer_atoms_move_out_from_slab_middle_A": {"P": 0.07}}, "structure": {"cell": {"a": 5.895, "b": 5.953, "c": 8.118, "alpha": 68.66, "beta": 70.26, "gamma": 72.78}, "sites": [["Ru", "2i", 0.2232, 0.3664, 0.0437], ["Ru", "2i", 0.2726, 0.0699, 0.6278], ["P", "2i", 0.1604, 0.7815, 0.3424], ["P", "2i", 0.1774, 0.6619, 0.7658], ["P", "2i", 0.1825, 0.0519, 0.9409], ["P", "2i", 0.3068, 0.4713, 0.5521], ["P", "2i", 0.3297, 0.0814, 0.3195], ["P", "2i", 0.3476, 0.6832, 0.0855]], "relaxed_in": "r²SCAN", "starting_structure": "a calculated one from the Materials Project", "slab": {"atoms": 48, "thickness_A": 21.9, "surface_cell": {"a": 5.9, "b": 5.95, "gamma": 72.8}}}, "ground_state": {"method": "r²SCAN", "program": "dft", "energy_above_hull_meV_per_atom": 0, "magnetic_order": "none"}, "notes_on_the_results": {"notes": ["Relaxing forms new P–P bonds of 2.38 Å in place of severed ones.", "The band edges in HSE06 rest on its gap for the crystal, of 1.93 eV. In our tests on eight semiconductors of Ru or Ir, HSE06's gaps were 0.3 eV wider than measured on average, and r²SCAN's were the nearer in six.", "Another cut of this face, which the learned potential puts about as low or lower, wasn't calculated to the end or failed a check."]}, "run_times": {"this_property": ["The learned potential PET-OMat, first guess at the structure, which DFT may not use (16 atoms): 11 s on 4 vCPUs (AMD EPYC).", "The learned potential PET-OMat, screening and relaxations of candidate slabs, 3 runs (at most 128 atoms): from 77 s (1 face) to 9.9 min (15 faces) on 16 vCPUs (AMD EPYC), summing to 13 min.", "r²SCAN relaxation in a fixed cell, 8 runs (cell with vacuum): from 13 s (32 atoms, 6 k-points, 5 steps) to 1.7 min (48 atoms, 35 k-points, 7 steps) on 16 vCPUs (AMD EPYC), summing to 6.1 min.", "r²SCAN single point, 24 runs: from 9 s (32 atoms, 32 k-points) to 6.0 min (96 atoms, 50 k-points, cell with vacuum) on 16 vCPUs (AMD EPYC), summing to 29 min.", "r²SCAN single point, 3 runs: from 12 s (16 atoms, 4×4×4 k-mesh) to 21 s (32 atoms, 9 k-points, cell with vacuum) on 4 vCPUs (AMD EPYC), summing to 45 s.", "HSE06 single point with band energies (16 atoms, 75 k-points, bands at 5 k-points): 38 s on 16 vCPUs (AMD EPYC).", "r²SCAN single point with band energies, 2 runs (16 atoms, bands at 1 k-point): 10 s (36 k-points) and 15 s (75 k-points) on 4 vCPUs (AMD EPYC).", "r²SCAN single point with band energies (48 atoms, 25 k-points, bands at 38 k-points, cell with vacuum): 57 s on 16 vCPUs (AMD EPYC).", "HSE06 single point, 3 runs (32 atoms, cell with vacuum): from 6.5 min (9 k-points) to 20 min (12 k-points) on 16 vCPUs (AMD EPYC), summing to 37 min.", "Together these used 23 vCPU-hours.", "These runs were for 6 cuts of its faces together."]}}